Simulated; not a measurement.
{"formula": "K6SnF12", "space_group": "R-3", "property": "plasma frequency and Fermi velocity", "method": {"name": "r²SCAN", "program": "The DFT code and BoltzTraP2 26.3.1", "known_error": "In our tests on 28 metals, its plasma frequencies missed the measured ones by 13% in the median and were mostly too high, most of all in the magnets Fe and FeSn, at 1.7 and 2.6 times the measured."}, "notes": ["BoltzTraP2 interpolated the bands from 342 irreducible k-points. The sums over the Fermi surface are at 300 K, without spin–orbit coupling. The plasma frequency is Drude's, unscreened. All electrons are taken to have one mean free path λ, which isn't calculated. Correlations that make electrons heavier are left out.", "These are the figures of the magnetic order that is given, and can change much with that order.", "The remaining notes are on the crystal's structure and ground state.", "r²SCAN can give a metal moments that are too large, or that the real one lacks, and can choose the wrong order."], "caution": "The crystal's structure or ground state is in some doubt; see the notes after the results.", "structure": {"cell": {"a": 11.016, "c": 10.381}, "sites": [["K", "18f", 0.0722, 0.2634, 0.6505], ["Sn", "3a", 0, 0, 0], ["F", "18f", 0.0459, 0.1674, 0.8948], ["F", "18f", 0.0708, 0.2521, 0.3961]], "relaxed_in": "r²SCAN", "starting_structure": "a calculated one from the Alexandria database"}, "values": {"plasma_frequency_eV": 0.25, "rms_fermi_velocity_1e5_m_per_s": 0.23, "resistivity_times_mean_free_path_1e-16_ohm_m2": 198, "lowest_plasma_frequency_eV": 0.22, "highest_plasma_frequency_eV": 0.26, "resistivity_times_mean_free_path_along_best_axis_1e-16_ohm_m2": 186, "resistivity_times_mean_free_path_along_worst_axis_1e-16_ohm_m2": 225, "spin_polarisation_of_current_percent": -100}, "ground_state": {"method": "r²SCAN", "program": "dft", "energy_above_hull_meV_per_atom": 54, "magnetic_order": "ferromagnetic", "kind_of_order_is_decided_in_this_method": false}, "notes_on_the_results": {"notes": ["The plasma frequency is 0.26 eV in the ab plane and 0.22 along c, with a root mean square of 0.25.", "The resistivity times λ is 186 × 10⁻¹⁶ Ω m² in the ab plane and 225 along c, with a harmonic mean of 198.", "The mean plasma frequency is 0.00 eV for the majority spin and 0.25 eV for the minority spin, which add in squares. In these sums the two spins have 0.00 and 0.83 states per eV and atom. With one relaxation time, the current's spin polarisation is 100%, in favour of the minority spin.", "The remaining notes are on the crystal's structure and ground state.", "The magnetic order is undecided, since the lowest states are too close to rank with confidence.", "The ground state's Fermi level lies less than 0.1 eV above a gap of about 1.1 eV, with 1 electron between them for every 19 atoms, and less than 0.1 eV below a gap of about 4.6 eV, with 2 holes between them for every 19 atoms. The crystal's carriers and moments are those of holes in its anions' p bands. A functional without exact exchange spreads such holes too far, and so can a hybrid on the same symmetric structure. A real crystal would probably trap them, on single anions or in bonds between two, and not be a magnetic metal."]}, "run_times": {"this_property": ["r²SCAN single point with band energies, 5 runs (19 atoms, 324 k-points, spin-polarised): from 37 s (bands at 46 k-points) to 2.2 min (bands at 320 k-points) on 16 vCPUs, summing to 6.2 min.", "BoltzTraP2, band interpolation and Boltzmann transport, 3 runs (19 atoms, 3 bands): from 2 s (46 irreducible k-points) to 3 s (342 irreducible k-points) on 4 vCPUs (AMD EPYC), summing to 8 s.", "Together these used 99 vCPU-minutes."]}}